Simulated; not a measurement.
{"formula": "BaNi4Ga2", "space_group": "P4_2/mnm", "property": "relaxed structure and formation energy", "method": {"name": "r²SCAN", "program": "dft", "known_error": "On magnetic metals in our tests, it missed measured formation enthalpies by 0.08 eV per atom and volumes by 2% on average. Its competing phases and elements may have used any of our builds. Put on one zero, their energies agreed within 0.13 meV per atom in nine of ten, but about one magnetic run in fifty ended in another state."}, "notes": ["A learned potential took the relaxation's first steps, and DFT finished it. No distortion of lower symmetry was looked for, except any that an order of spins or orbitals brings, so the crystal may be unstable against one.", "The hull is built from a list of measured and predicted phases of these elements, in the same method. Most of those were relaxed by a learned potential and then loosely by DFT, which in a few left the potential's cell as it was.", "In our tests the cohesive energies of 22 transition metals missed by 0.4 eV per atom on average, and a compound carries its elements' errors in proportion.", "The states at the Fermi level are averaged over about 0.1 eV.", "The formation energy is relative to bcc Ba, ferromagnetic fcc Ni and α-Ga.", "Our list of phases has no other structure of this formula, so none was compared."], "caution": "Some of these results are doubtful; see the notes after them.", "structure": {"cell": {"a": 7.775, "c": 3.649}, "sites": [["Ba", "2a", 0, 0, 0], ["Ni", "8i", 0.1368, 0.5768, 0], ["Ga", "4f", 0.2689, 0.2689, 0]], "relaxed_in": "r²SCAN", "before_relaxation": {"source": "a guess, made by putting other elements into a known structure and scaling its cell", "space_group": "P4_2/mnm", "cell": {"a": 7.484, "c": 3.943}, "sites": [["Ba", "2a", 0, 0, 0], ["Ni", "8i", 0.1441, 0.5895, 0], ["Ga", "4f", 0.2774, 0.2774, 0]]}}, "values": {"formation_energy_eV_per_atom": -0.129, "energy_above_hull_meV_per_atom": 195, "cohesive_energy_eV_per_atom": 3.89, "band_gap_eV": 0.0, "states_at_fermi_level_per_eV_per_atom": 0.48, "unenhanced_sommerfeld_coefficient_mJ_per_K2_per_mol_of_atoms": 1.14, "density_g_per_cm3": 7.7, "volume_Å3_per_atom": 15.75, "magnetic_order": "ferromagnetic", "kind_of_order_is_decided_in_this_method": true, "net_moment_μB_per_formula_unit": 1.16, "dimensions_of_bonding": 3, "is_polar": false, "nearest_neighbours_Å": {"Ni–Ni": 2.44, "Ni–Ga": 2.47, "Ba–Ga": 2.96}, "neighbours": {"Ba": "6 Ga (2 at 2.96 and 4 at 3.13 Å), 12 Ni (8 at 3.41 and 4 at 3.46 Å) and 2 Ba at 3.65 Å", "Ni": "5 Ni (1 at 2.44 and 4 at 2.51 Å), 3 Ga (2 at 2.47 and 1 at 2.60 Å) and 3 Ba (2 at 3.41 and 1 at 3.46 Å) [1 more Ni at 3.15 Å]", "Ga": "6 Ni (4 at 2.47 and 2 at 2.60 Å) and 3 Ba (1 at 2.96 and 2 at 3.13 Å)"}, "shortest_distances_of_other_pairs_Å": {"Ga–Ga": 3.65}, "lowest_mixture_of_other_formulas": [{"formula": "BaNi2Ga", "space_group": "R-3m", "share_of_atoms": 0.476, "formation_energy_eV_per_atom": -0.313, "structure_is_from": "OQMD"}, {"formula": "Ni3Ga", "space_group": "Pm-3m", "share_of_atoms": 0.381, "formation_energy_eV_per_atom": -0.278, "structure_is_from": "the Materials Project"}, {"formula": "BaNi2Ga3", "space_group": "Cmcm", "share_of_atoms": 0.143, "formation_energy_eV_per_atom": -0.483, "structure_is_by_analogy": true}], "energy_above_that_mixture_meV_per_atom": 195}, "notes_on_the_results": {"notes": ["DFT often gives a metal weak moments that the real one lacks, so this one's may not be real."]}, "run_times": {"relaxation_and_ground_state": ["The learned potential PET-OMat, first guess at the structure, which DFT may not use (14 atoms): 7 s on 4 vCPUs (AMD EPYC).", "r²SCAN single point, 6 runs (14 atoms): from 14 s (160 k-points, light settings) to 45 s (160 k-points, spin-polarised, light settings) on 4 vCPUs (Intel Xeon), summing to 3.1 min.", "r²SCAN single point, 16 runs (spin-polarised): from 14 s (14 atoms, 160 k-points, light settings) to 59 s (14 atoms, 400 k-points) on 16 vCPUs, summing to 9.1 min.", "r²SCAN relaxation, 2 runs (14 atoms, 160 k-points): 20 s (6 steps) and 35 s (spin-polarised, 7 steps) on 16 vCPUs (Intel Xeon).", "r²SCAN single point, 4 runs (14 atoms, 160 k-points, spin-polarised, light settings): 82 s to 3.8 min each on 16 vCPUs (Intel Xeon), summing to 8.4 min.", "r²SCAN single point with band energies (14 atoms, 400 k-points, bands at 119 k-points, spin-polarised): 65 s on 16 vCPUs (Intel Xeon).", "Together these used 5.4 vCPU-hours."]}}